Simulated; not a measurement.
{"material": "amorphous SiO₂/largely crystalline HfO₂ with an oxide layer of 75% Sn and 25% Ti", "family": "dipole layers between amorphous silica and largely crystalline hafnia", "design": {"dopant": "Ti", "codopant": "Sn", "share": 75}, "added_cations_1e14_per_cm2": {"Sn": 5.44, "Ti": 1.81}, "method": "Learned potentials made this structure. NEP89 quenched the two films, and PET-MAD relaxed them, and then, with every mass set to 25 u, melted the middle of the stack at 5000 K, held it at 3200 K for 4.5 ps, cooled it to 1400 K in 9 ps and then to 100 K, and relaxed it. r²SCAN at 500 eV (PAW, Γ point, dipole correction) then relaxed it for up to 12 steps, towards 0.12 eV/Å. Atoms tagged 0 stayed where the potentials put them, and those tagged 2 moved as one body. The undoped stacks' and crystalline oxides' values were calculated beforehand in the DFT code, with the same PAW files. A threshold shift is the vacuum step of a blank, which is the same stack with a layer of HfO₂, less this stack's.", "check_against_measurements": "This method missed its check: for six elements, differences between mean shifts were 0.32 V off, where 0.25 was allowed and predicting no change gives 0.44. That supports a large change's direction, and not its size. The other quantities are unchecked. No measured shift was compared for Sn. Measured with Ti alone, in other stacks: about +0.25 V for 1 nm of its oxide (Maeng et al., Applied Physics Letters 96, 082905, 2010).", "limits": "There is no silicon channel, gate metal or fixed charge, and the layer was put at the interface by hand. The potentials have no explicit long-range electrostatics. PET-MAD's energies favour large dipoles more than r²SCAN's do, so it probably exaggerates differences between layers. The slab's free faces can set its gap. The melt's height is fixed by an assumed volume for each oxide, which the added thickness mostly repeats.", "note": "This is one small glass. Its step scatters from glass to glass by 0.6 to 1.2 V, depending on the layer, so only the mean of many is a prediction. A state's shares are as the DFT code divides it among the atoms, and another division would give other shares.", "zero_of_the_shifts": "The blank only adds HfO₂ to HfO₂, which should shift nothing, yet its vacuum step lies 0.26 ± 0.05 V from that of the stack with no layer, for an unknown cause. So the zero of these shifts is unsure by about that much, and those from the blank were mostly more negative than the measured ones. This layer's mean shift is negative from the blank and positive from the stack with no layer, so the calculation doesn't show which way it moves a threshold.", "threshold_shift_of_all_cells_V": {"mean": -0.177, "standard_error": 0.064, "cells": 120, "mean_from_the_stack_with_no_layer": 0.059}, "r2SCAN": {"vacuum_step_hafnia_less_silica_eV": -1.634, "slab_gap_eV": 3.298, "highest_filled_state_shares": {"O": 0.96, "Si": 0.0, "Hf": 0.04, "Sn": 0.0, "Ti": 0.0}, "lowest_empty_state_shares": {"O": 0.55, "Si": 0.0, "Hf": 0.06, "Sn": 0.3, "Ti": 0.08}, "threshold_shift_V": -0.19, "largest_force_left_eV_per_angstrom": 0.091, "dopants": {"Sn": {"effective_coordination_number": 4.66, "oxygen_bond_angstrom": 2.01, "share_of_its_oxygens_on_Si": 0.08, "share_of_its_oxygens_on_Hf": 0.67}, "Ti": {"effective_coordination_number": 4.02, "oxygen_bond_angstrom": 1.84, "share_of_its_oxygens_on_Si": 0.25, "share_of_its_oxygens_on_Hf": 0.38}}, "Si_O_Si_bridges": 46, "oxygens_on_one_Si": 4, "O_O_bonds": 0}, "structure_from_the_learned_potentials": {"cell_angstrom": [10.5, 10.5, 29.0], "elements": "O Si O O O O O O Si Si O O O Si O O O Si O O Si O O O Si Si O Si Si Si Si O O O O O O Si Si O Si O Si O O O O O Si Si O O O Si O O O Si O O Si O Si O O Si Si O O O O O Hf O O O Hf O O O O O O O O O Hf O Hf O O O O O O O Hf O O O O O Hf O Hf O O O Hf O Hf Hf Hf O O O Hf O Hf Hf O O O Hf Hf O Hf O Hf O O Hf O O O Hf O Hf Hf Hf O Hf O O O O O O Sn O O O O O O Sn Sn Ti O Ti O O Sn O O Sn O Sn", "tags": "110000110001111101010001101100011000100010010101110001001001010101101000212111222211222212122122111221111212222212121111211221222122111112122111111111111111111111111111", "positions_angstrom": [[0.898, 3.237, 12.841], [0.857, 1.036, 9.173], [7.84, 9.416, 5.535], [8.157, 5.403, 7.325], [1.144, 0.239, 5.782], [3.814, 4.537, 5.522], [7.542, 9.506, 10.221], [6.411, 1.053, 9.679], [5.002, 1.686, 6.058], [2.759, 5.348, 6.485], [5.724, 2.92, 5.312], [7.896, 0.93, 12.342], [5.918, 6.055, 15.933], [4.834, 8.902, 11.574], [9.098, 4.36, 12.328], [5.472, 5.804, 9.758], [7.448, 3.324, 8.833], [8.73, 5.491, 11.264], [1.737, 1.59, 7.904], [4.979, 9.307, 10.0], [8.158, 5.497, 5.697], [0.932, 2.723, 5.584], [3.029, 6.828, 5.904], [9.096, 5.077, 9.733], [9.994, 8.241, 11.571], [9.995, 9.21, 8.588], [9.938, 8.444, 9.982], [1.538, 2.336, 11.692], [6.322, 9.556, 6.101], [4.019, 7.942, 6.519], [8.679, 4.283, 8.375], [4.946, 4.694, 12.025], [3.391, 9.452, 11.984], [1.177, 5.092, 6.384], [6.14, 9.698, 7.719], [0.122, 8.522, 5.539], [1.704, 0.875, 12.37], [4.744, 5.787, 8.381], [5.435, 4.437, 5.766], [9.903, 0.354, 8.637], [5.643, 5.973, 11.342], [5.652, 0.36, 5.441], [0.051, 3.935, 6.162], [5.166, 2.1, 12.3], [9.838, 3.474, 7.557], [5.028, 3.217, 9.856], [8.956, 8.503, 7.575], [1.704, 10.383, 10.008], [1.938, 9.988, 11.581], [6.1, 2.44, 8.951], [4.578, 7.365, 7.956], [5.369, 8.294, 5.687], [9.338, 4.465, 5.208], [7.578, 9.917, 11.835], [8.583, 6.984, 5.297], [2.973, 9.179, 6.429], [0.653, 2.198, 10.302], [1.333, 9.26, 6.386], [5.412, 1.902, 7.603], [2.932, 3.039, 11.29], [9.041, 8.372, 5.953], [7.249, 6.068, 11.513], [1.845, 1.586, 6.284], [4.909, 7.31, 11.794], [5.596, 4.886, 7.328], [4.518, 3.247, 11.401], [6.269, 9.99, 9.309], [3.397, 1.702, 5.875], [0.908, 8.829, 12.073], [3.217, 5.222, 8.068], [0.969, 8.95, 7.942], [6.674, 5.241, 5.068], [6.512, 7.691, 23.506], [0.969, 2.457, 16.425], [10.468, 5.953, 23.88], [3.674, 0.822, 18.372], [8.164, 5.997, 18.535], [9.551, 2.439, 20.39], [2.41, 9.449, 23.927], [5.215, 9.44, 23.876], [2.729, 4.194, 22.103], [0.009, 4.205, 21.916], [3.802, 7.759, 14.364], [6.608, 5.84, 19.911], [2.411, 5.943, 23.921], [7.985, 0.695, 22.115], [6.511, 0.692, 23.503], [7.657, 9.445, 23.933], [10.199, 3.932, 16.506], [0.016, 0.696, 21.919], [9.352, 6.001, 20.251], [10.461, 2.456, 23.87], [2.735, 0.694, 22.112], [1.408, 5.884, 20.039], [5.266, 7.686, 21.918], [7.987, 7.699, 22.122], [2.834, 9.4, 18.568], [4.092, 5.946, 20.231], [1.042, 10.264, 17.785], [5.258, 4.191, 21.91], [2.405, 2.448, 23.922], [4.169, 2.488, 20.348], [5.26, 0.827, 19.797], [9.363, 9.323, 20.117], [2.524, 2.63, 17.624], [0.017, 7.71, 21.927], [8.783, 8.962, 12.355], [7.981, 4.2, 22.11], [3.849, 5.943, 22.393], [7.652, 2.445, 23.921], [9.099, 5.949, 22.406], [1.261, 4.197, 23.499], [2.754, 5.905, 18.5], [5.264, 0.687, 21.915], [8.424, 2.886, 16.369], [5.214, 5.936, 23.872], [5.58, 7.652, 19.821], [6.537, 9.618, 19.907], [0.327, 7.657, 19.875], [5.322, 4.167, 19.739], [5.21, 2.444, 23.869], [1.264, 4.493, 17.917], [6.652, 4.198, 17.895], [1.267, 7.699, 23.51], [1.262, 0.698, 23.504], [7.037, 7.725, 18.323], [3.85, 9.444, 22.398], [7.657, 5.942, 23.931], [9.095, 2.449, 22.396], [3.863, 2.243, 16.186], [10.467, 9.457, 23.89], [3.845, 2.445, 22.392], [4.11, 9.397, 20.191], [1.374, 2.29, 19.392], [2.906, 6.176, 16.353], [4.97, 0.693, 16.409], [4.258, 7.48, 18.254], [6.507, 4.193, 23.498], [0.158, 0.659, 19.767], [9.103, 9.449, 22.41], [2.736, 7.696, 22.115], [0.273, 4.048, 19.847], [1.44, 9.466, 20.129], [9.283, 4.085, 18.479], [1.67, 7.734, 18.176], [6.62, 2.467, 19.85], [9.839, 6.622, 11.791], [0.22, 5.048, 14.931], [2.071, 6.844, 14.612], [8.514, 5.534, 16.484], [6.137, 0.721, 14.886], [9.018, 0.844, 18.548], [3.83, 4.162, 18.312], [6.834, 3.718, 14.39], [8.697, 9.434, 16.662], [6.685, 1.97, 13.516], [4.552, 7.434, 16.153], [7.023, 4.608, 15.998], [6.387, 0.831, 17.876], [0.243, 4.864, 13.135], [0.696, 8.135, 15.135], [9.7, 7.419, 18.176], [0.034, 8.766, 16.822], [6.087, 9.542, 12.392], [4.101, 9.385, 16.655], [7.865, 2.457, 18.266], [1.692, 5.969, 12.92], [7.969, 9.568, 18.504]]}, "structure_after_r2SCAN": {"cell_angstrom": [10.5, 10.5, 29.0], "elements": "O Si O O O O O O Si Si O O O Si O O O Si O O Si O O O Si Si O Si Si Si Si O O O O O O Si Si O Si O Si O O O O O Si Si O O O Si O O O Si O O Si O Si O O Si Si O O O O O Hf O O O Hf O O O O O O O O O Hf O Hf O O O O O O O Hf O O O O O Hf O Hf O O O Hf O Hf Hf Hf O O O Hf O Hf Hf O O O Hf Hf O Hf O Hf O O Hf O O O Hf O Hf Hf Hf O Hf O O O O O O Sn O O O O O O Sn Sn Ti O Ti O O Sn O O Sn O Sn", "tags": "110000110001111101010001101100011000100010010101110001001001010101101000212111222211222212122122111221111212222212121111211221222122111112122111111111111111111111111111", "positions_angstrom": [[0.807, 3.106, 12.853], [0.872, 1.014, 9.17], [7.84, 9.416, 5.535], [8.157, 5.403, 7.325], [1.144, 0.239, 5.782], [3.814, 4.537, 5.522], [7.564, 9.45, 10.211], [6.477, 1.023, 9.657], [5.002, 1.686, 6.058], [2.759, 5.348, 6.485], [5.724, 2.92, 5.312], [7.893, 0.84, 12.357], [5.967, 5.772, 16.071], [4.852, 8.843, 11.556], [9.028, 4.338, 12.365], [5.444, 5.741, 9.769], [7.448, 3.324, 8.833], [8.721, 5.469, 11.273], [1.737, 1.59, 7.904], [5.007, 9.286, 10.0], [8.158, 5.497, 5.697], [0.932, 2.723, 5.584], [3.029, 6.828, 5.904], [9.099, 5.045, 9.749], [10.035, 8.183, 11.55], [9.995, 9.21, 8.588], [9.956, 8.423, 9.97], [1.539, 2.271, 11.706], [6.322, 9.556, 6.101], [4.019, 7.942, 6.519], [8.679, 4.283, 8.375], [4.98, 4.627, 12.053], [3.429, 9.429, 11.987], [1.177, 5.092, 6.384], [6.14, 9.698, 7.719], [0.122, 8.522, 5.539], [1.713, 0.807, 12.371], [4.744, 5.787, 8.381], [5.435, 4.437, 5.766], [9.903, 0.354, 8.637], [5.636, 5.919, 11.346], [5.652, 0.36, 5.441], [0.051, 3.935, 6.162], [5.14, 2.011, 12.358], [9.838, 3.474, 7.557], [5.038, 3.129, 9.908], [8.956, 8.503, 7.575], [1.724, 10.358, 10.001], [1.966, 9.933, 11.569], [6.115, 2.413, 8.954], [4.578, 7.365, 7.956], [5.369, 8.294, 5.687], [9.338, 4.465, 5.208], [7.611, 9.828, 11.825], [8.583, 6.984, 5.297], [2.973, 9.179, 6.429], [0.675, 2.166, 10.307], [1.333, 9.26, 6.386], [5.412, 1.902, 7.603], [2.932, 3.007, 11.376], [9.041, 8.372, 5.953], [7.239, 6.058, 11.509], [1.845, 1.586, 6.284], [4.872, 7.25, 11.779], [5.596, 4.886, 7.328], [4.528, 3.178, 11.448], [6.298, 9.964, 9.305], [3.397, 1.702, 5.875], [0.957, 8.75, 12.046], [3.217, 5.222, 8.068], [0.969, 8.95, 7.942], [6.674, 5.241, 5.068], [6.575, 7.322, 23.607], [0.992, 2.141, 16.486], [10.531, 5.584, 23.98], [3.703, 0.471, 18.457], [8.213, 5.65, 18.634], [9.621, 2.081, 20.499], [2.473, 9.08, 24.028], [5.278, 9.072, 23.977], [2.792, 3.825, 22.204], [0.072, 3.836, 22.017], [3.81, 7.376, 14.443], [6.648, 5.47, 19.982], [2.474, 5.574, 24.022], [8.048, 0.326, 22.216], [6.574, 0.323, 23.604], [7.72, 9.076, 24.033], [10.23, 3.611, 16.581], [0.079, 0.327, 22.02], [9.407, 5.624, 20.341], [10.524, 2.087, 23.971], [2.798, 0.325, 22.212], [1.459, 5.531, 20.145], [5.329, 7.317, 22.019], [8.05, 7.33, 22.223], [2.87, 9.062, 18.669], [4.141, 5.592, 20.321], [1.061, 9.93, 17.888], [5.321, 3.822, 22.011], [2.468, 2.079, 24.022], [4.217, 2.124, 20.444], [5.297, 0.476, 19.882], [9.403, 8.964, 20.209], [2.537, 2.286, 17.703], [0.08, 7.341, 22.028], [8.834, 8.908, 12.35], [8.044, 3.831, 22.21], [3.912, 5.574, 22.494], [7.715, 2.076, 24.022], [9.162, 5.58, 22.507], [1.324, 3.828, 23.6], [2.785, 5.551, 18.599], [5.327, 0.318, 22.016], [8.459, 2.566, 16.413], [5.277, 5.568, 23.972], [5.616, 7.29, 19.914], [6.567, 9.282, 19.997], [0.385, 7.307, 19.98], [5.353, 3.807, 19.83], [5.273, 2.075, 23.969], [1.259, 4.171, 18.004], [6.639, 3.825, 17.947], [1.33, 7.33, 23.61], [1.325, 0.329, 23.605], [7.099, 7.384, 18.455], [3.914, 9.075, 22.499], [7.72, 5.573, 24.031], [9.158, 2.08, 22.497], [3.871, 1.9, 16.274], [10.53, 9.088, 23.991], [3.908, 2.076, 22.493], [4.146, 9.025, 20.279], [1.404, 1.939, 19.464], [2.926, 5.817, 16.441], [4.976, 0.35, 16.461], [4.304, 7.117, 18.337], [6.57, 3.824, 23.599], [0.191, 0.319, 19.864], [9.166, 9.08, 22.511], [2.798, 7.328, 22.215], [0.286, 3.701, 19.937], [1.481, 9.126, 20.231], [9.285, 3.7, 18.568], [1.72, 7.394, 18.29], [6.657, 2.112, 19.902], [9.845, 6.578, 11.773], [0.261, 4.786, 15.03], [2.07, 6.496, 14.721], [8.549, 5.212, 16.591], [6.113, 0.481, 14.918], [9.022, 0.512, 18.664], [3.837, 3.8, 18.422], [6.864, 3.478, 14.462], [8.722, 9.093, 16.777], [6.644, 1.761, 13.567], [4.556, 7.094, 16.24], [7.044, 4.313, 16.088], [6.402, 0.488, 17.926], [0.171, 4.718, 13.207], [0.734, 7.823, 15.253], [9.757, 7.055, 18.273], [0.054, 8.436, 16.936], [6.126, 9.432, 12.386], [4.12, 9.034, 16.73], [7.864, 2.095, 18.279], [1.621, 5.802, 12.967], [8.006, 9.228, 18.618]]}, "run_times": ["melt and quench of 2 cells with the learned potential PET-MAD, 64 runs (168 atoms): 2,033 to 5,583 s each on 4 vCPUs (AMD EPYC, Intel Xeon).", "r²SCAN relaxation, 127 runs (168 atoms): 109 to 1,089 s each on 16 vCPUs (AMD EPYC, Intel Xeon).", "HSE06 single point, 3 runs (168 atoms): 490 to 1,494 s each on 16 vCPUs (AMD EPYC, Intel Xeon)."]}